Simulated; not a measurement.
{"formula": "Pt2Cu5Au2", "space_group": "C2/m", "property": "Bader charges", "method": {"name": "r²SCAN, with Bader's analysis of the density", "program": "our DFT code", "known_error": "In our tests on over 100 crystals, our DFT code's and VASP's mean charges of an element differed by 0.01 e in the median, and by about 0.3 e at most, in perchlorates, where our DFT code's match a calculation with all the electrons."}, "notes": ["A Bader charge is not an oxidation state: in a salt it's usually smaller, and in an alloy it also counts how the atoms share the space.", "Our own script averages the atoms' charges, and gives any maximum of the density on a bond between two like atoms of a non-metal or metalloid to those atoms.", "Electrons between the atoms, as in an electride, count as an atom's unless the density has a maximum there.", "The values leave out spin–orbit coupling."], "values": {"mean_charges_e": {"Pt": -0.45, "Cu": 0.3, "Au": -0.3}, "mean_basin_volumes_Å3": {"Pt": 17.5, "Cu": 10.8, "Au": 17.2}}, "structure": {"cell": {"a": 11.304, "b": 3.858, "c": 5.969, "beta": 108.45}, "sites": [["Pt", "4i", 0.4393, 0, 0.6809], ["Cu", "2a", 0, 0, 0], ["Cu", "4i", 0.2179, 0, 0.3199], ["Cu", "4i", 0.3361, 0, 0.0048], ["Au", "4i", 0.1227, 0, 0.6795]], "relaxed_in": "r²SCAN", "starting_structure": "a calculated one from the Alexandria database"}, "ground_state": {"method": "r²SCAN", "program": "our DFT code", "energy_above_hull_meV_per_atom": 38, "magnetic_order": "none"}, "run_times": {"this_property": ["Our DFT code, r²SCAN single point with Bader charges (9 atoms, 784 k-points): 22 s on 16 vCPUs (AMD EPYC)."]}}